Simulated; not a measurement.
{"formula": "RuPSe", "space_group": "P2_1/c", "property": "point defect", "of": {"defect": "S on Se's site"}, "method": {"name": "HSE06 supercell at one k-point, with the atoms held where r²SCAN left them after a search in PBEsol, and corrected for its size", "program": "VASP 6.6.1, with our DFT code for the band gap and the permittivities, and pydefect 0.10.1 for the correction"}, "notes": ["Charges from +2 to −4 were calculated, in a supercell of 72 atoms whose images lie 11.2 Å apart. There, at one mean-value k-point, away from Γ, VASP relaxed 24 defect structures with PBEsol, and then, with r²SCAN, the best at each charge that the defect held. A relaxation stops, often at its first step in the second functional, once it is predicted to gain under 4 meV more in the first or 8 meV in the second, and that gain is counted. One that runs out of steps may have up to 50 meV left. The size correction (after Kumagai and Oba) uses a static permittivity of 26 to 27 by axis.", "An electron that might trap itself beside it wasn't sought. Only the nearest neighbours are listed, so longer bonds may be left out."], "caution": "The crystal's structure or ground state is in some doubt; see the notes after the results.", "values": {"host_band_gap_eV": 0.82, "stable_charges": [0], "transition_levels": []}, "structure": {"cell": {"a": 5.937, "b": 5.948, "c": 6.016, "beta": 112.01}, "sites": [["Ru", "4e", 0.2355, 0.0098, 0.2102], ["P", "4e", 0.3553, 0.1282, 0.6203], ["Se", "4e", 0.1657, 0.6234, 0.308]], "relaxed_in": "r²SCAN", "starting_structure": "a calculated one from the Materials Project"}, "ground_state": {"method": "r²SCAN", "program": "our DFT code", "energy_above_hull_meV_per_atom": 157, "magnetic_order": "none"}, "notes_on_the_results": {"notes": ["VASP then ran HSE06 on two of the defect's structures and on the perfect cell, with the atoms held. Those are the states that were stable in r²SCAN or might become so, and the hybrid hasn't tested any other charge. The valence-band top is the perfect cell's highest level, moved by r²SCAN's step from its k-point to the true top, and the gap of 0.8 eV is HSE06's by our DFT code.", "The defect is neutral at every Fermi level, with no level found in the gap. No positive state was found to be stable in the gap. No negative state was found to be stable in the gap (though the crossing (0/−2) lies only 0.03 eV inside the conduction band).", "Counting from the valence-band top, the study from r²SCAN's energies, in the same gap, has no level in the gap.", "At a charge of 0, it has 1 P at 2.33 Å and 3 Ru at 2.36 to 2.39 Å, where Se had 1 P at 2.40 Å and 3 Ru at 2.44 Å.", "The remaining notes are on the crystal's structure and ground state.", "The crystal lies 157 meV per atom above another structure of this formula, one from our own calculations in space group P2_1/c too but with its atoms arranged differently.", "In r²SCAN, a gap as narrow as this crystal's is often half the real one, or less."], "on_the_method": {"known_error": "This sort of defect wasn't checked systematically, but donors' levels deeper than 0.1 eV were 0.3 eV from measured ones on average, and anion vacancies' 0.5 eV."}}, "run_times": {"this_property": ["Our DFT code, r²SCAN single point (12 atoms, 48 k-points): 6 s on 4 vCPUs (Intel Xeon 6975P-C).", "Our DFT code, HSE06 single point with band energies (12 atoms, 80 k-points, bands at 3 k-points): 2.1 min on 16 vCPUs (AMD EPYC).", "Our DFT code, HSE06 single point (12 atoms, 80 k-points): 64 s on 16 vCPUs (AMD EPYC).", "Our DFT code, r²SCAN single point with band energies (12 atoms, 96 k-points, bands at 4 k-points): 13 s on 4 vCPUs (AMD EPYC).", "Our DFT code, r²SCAN DFPT Γ-point phonons, permittivity and Born charges with their ground state (12 atoms, 120 k-points, further k-points of its own for the field's response): 1.9 min on 16 vCPUs (AMD EPYC).", "pydefect, finite-size charge corrections, 25 runs: 2 to 3 s each on 4 vCPUs, summing to 58 s.", "Its runs, timed or not, include those on the perfect crystal, and the semilocal search for the defect's structures."]}}